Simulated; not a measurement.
{"formula": "MnSO4", "space_group": "P-1", "property": "orbital make-up of the electronic states", "method": {"name": "r²SCAN+U (U = 1.7 eV on Mn), with Löwdin's projections of the states", "program": "our DFT code", "known_error": "In our tests on eleven compounds of Cr to Ni, VASP's U, which acts on other orbitals than our DFT code's, gave the d states 1 to 9 points more of the valence edge, in one made the lowest empty state another band's, and moved the d states' centre up by up to 0.4 eV and the anion's p down by up to 0.6 in the five where those were compared, while another choice of orbitals often changes a share by 10 to 60% of itself."}, "notes": ["Our DFT code projects the states on free atoms' orbitals, made orthogonal by Löwdin's method, and our own script averages over energy, so counts and shares are approximate.", "A shell's centre is the mean energy of the middle 80% of its filled states, over all its element's atoms, and its marks are the means around their 10% and 90% points. Its count includes its share of the bonds, so a formally empty shell has one too.", "What a shell has below the lowest energy that is counted, as in the 2s bands of N, O and F, is left out, so its count can be short.", "Energies are from the valence-band top, and states are counted down to −12 eV. A shell may have gaps between its marks, so its centre is a mean and needn't be a level. Weight in a distant band can pull a mark far out, and the centre too.", "The U lowers the filled states of the shell that it acts on and raises the empty ones, so these figures depend on its size.", "The shares of the highest filled and the lowest empty state are means over any states that are degenerate with them. Those within 0.3 eV can differ, since a flatter band nearby can outweigh that state.", "The rest of the states lies in shells that aren't named, such as most elements' outer s, or in no orbital, as between the atoms. At the lowest empty state it is so large that the named shells are a poor description. Most metals' empty p shells aren't projected on, so their neighbours' counts and shares take in part of that weight.", "The remaining notes are on the crystal's structure and ground state.", "In our tests on oxides of divalent Mn or Ni, the gap in r²SCAN with a U was mostly too narrow, by up to 1.8 eV.", "r²SCAN+U can choose the wrong magnetic order, or give one to a crystal that really has none."], "caution": "The crystal's structure or ground state is in some doubt; see the notes after the results.", "values": {"filled_shells": {"Mn 3d": {"electrons_per_atom": 5.1, "centre_eV": -2.78, "lower_mark_eV": -5.1, "upper_mark_eV": -0.8}, "S 3p": {"electrons_per_atom": 1.2, "centre_eV": -7.42, "lower_mark_eV": -8.1, "upper_mark_eV": -4.6}, "O 2p": {"electrons_per_atom": 4.9, "centre_eV": -4.18, "lower_mark_eV": -8.1, "upper_mark_eV": -1.5}}, "shares_within_0.3_eV_of_the_valence_band_top_percent": {"Mn 3d": 51, "O 2p": 44, "S 3p": 1, "the rest": 4}, "shares_within_0.3_eV_of_the_conduction_band_bottom_percent": {"Mn 3d": 61, "O 2p": 1, "the rest": 37}, "shares_of_the_highest_filled_state_percent": {"O 2p": 50, "Mn 3d": 46, "the rest": 3}, "shares_of_the_lowest_empty_state_percent": {"Mn 3d": 45, "the rest": 54}}, "structure": {"cell": {"a": 4.895, "b": 4.969, "c": 7.617, "alpha": 86.51, "beta": 67.44, "gamma": 68.42}, "sites": [["Mn", "1a", 0, 0, 0], ["Mn", "1h", 0.5, 0.5, 0.5], ["S", "2i", 0.1976, 0.3997, 0.2151], ["O", "2i", -0.0245, 0.3084, 0.3798], ["O", "2i", -0.07, 0.2819, 0.7838], ["O", "2i", 0.2481, 0.256, 0.0372], ["O", "2i", 0.508, 0.3049, 0.2418]], "relaxed_in": "r²SCAN+U (U = 1.7 eV on Mn)", "starting_structure": "a calculated one from the Open Quantum Materials Database"}, "ground_state": {"method": "r²SCAN+U", "program": "our DFT code", "energy_above_hull_meV_per_atom": 85, "magnetic_order": "ferrimagnetic"}, "notes_on_the_results": {"notes": ["The remaining notes are on the crystal's structure and ground state.", "The crystal's relaxation moved far from the starting structure.", "The crystal lies 85 meV per atom above another structure of this formula, a measured one (COD 1538523) in space group Cmcm.", "In rougher runs, whose k-points may differ, another magnetic order lies only 0.2 meV per Mn below the one that is given, and has a gap in r²SCAN+U that is about 0.3 eV wider."]}, "run_times": {"this_property": ["Our DFT code, r²SCAN+U single point with density of states (12 atoms, 144 k-points, 1,248-point k-mesh for the density of states, spin-polarised): 43 s on 16 vCPUs (AMD EPYC)."]}}